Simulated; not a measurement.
{"formula": "Rb2NaFeF6", "space_group": "Fm-3m", "property": "altermagnetism and spin splitting", "method": {"name": "r²SCAN+U (U = 2.5 eV on Fe)", "program": "dft", "known_error": "Its classing of a given order agreed with a second analysis for all 137 antiferromagnets in our tests, so it is as sure as the calculated order and structure."}, "notes": ["These values belong to the calculated collinear order, which may well not be the real one, and another order would have others.", "The remaining notes are on the crystal's structure and ground state.", "In our tests on five chlorides and bromides, the gap in r²SCAN with a U was up to 1.5 eV too narrow. We have tested no fluoride, whose gap may be several eV too narrow.", "r²SCAN+U can choose the wrong magnetic order, or give one to a crystal that really has none."], "structure": {"cell": {"a": 8.444}, "sites": [["Rb", "8c", 0.25, 0.25, 0.25], ["Na", "4a", 0, 0, 0], ["Fe", "4b", 0.5, 0.5, 0.5], ["F", "24e", 0.2694, 0, 0]], "relaxed_in": "r²SCAN+U (U = 2.5 eV on Fe)", "starting_structure": "a measured one from the Crystallography Open Database"}, "values": {"is_altermagnet": false, "largest_spin_moment_within_a_sphere_μB": 4.09}, "ground_state": {"method": "r²SCAN+U", "program": "dft", "energy_above_hull_meV_per_atom": 0, "magnetic_order": "antiferromagnetic"}, "notes_on_the_results": {"notes": ["In the calculated order, spins are opposed in 2/3 of the Fe–Fe pairs at 5.97 Å and in none at 8.44 Å. The real crystal's pattern can be another.", "It isn't an altermagnet, since a translation takes one spin's atoms to the other's, which makes the two spins' bands the same at every k-point. None of the orders that were searched is one."]}}